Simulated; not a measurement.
{"material": "amorphous Hf₆₇Y₂₂Lu₁₁ oxide", "family": "amorphous high-κ oxides", "design": {"base": "Hf", "second": "Y", "second_percent": 22, "third": "Lu", "third_percent": 11, "fourth": null, "fourth_percent": 0, "nitrogen": 0}, "nominal_atomic_percent": {"Hf": 23.63, "Lu": 3.88, "O": 64.73, "Y": 7.76}, "method": "One cell of this glass, which learned potentials quenched from the melt and DFT then relaxed. One cell's values scatter about the glass's. Springs kept the hot anions from pairing. So fast a quench leaves more disorder than a real glass has, and the composition may really crystallise or unmix. VASP then calculated the cells in r²SCAN+rVV10 at one k-point, without spin. A cell counts as relaxed if no force is over 0.15 eV/Å. A learned potential proposes how the ions follow a strain or a field, and directions in which it slides are pinned. That can leave one cell's modulus a fifth too high. The moduli are Voigt's averages, an upper bound. Neighbours are counted within 1.32 times the cation's usual distance to its three nearest anions, and their means are over the cations. The mean bond length averages each kind of bond's median. The formation energy is from the elements' crystals and molecules, whose runs had their own cutoff and k-meshes, with no correction. The electrons' responses are plain r²SCAN's. The spectrum is of independent electrons on a finer mesh, with the empty bands raised by HSE06's shift. Tauc's line is fitted where α is 30,000 to 200,000 per cm, and no gap is given where it ends well below the cells' lowest transitions. The index is at 633 nm, from ε∞ in a finite field, with that spectrum's dispersion.", "check_against_measurements": {"summary": "Against measurements on dense films and bulk glasses of oxides and oxynitrides, this method's mean error, and its root-mean-square error in a change, were: density 1% low and 5% (45 cases); Young's modulus 18% low and 21% (29 cases); index 1% high and 3% (34 cases); dielectric constant κ 3% low and 37% (76 cases); Tauc gap 13% low and 23% (31 cases, and 1 with no value). Over amorphous materials of all sorts, they were 1% high and 2% for 50 bond lengths, and 1% high and 13% for 53 coordination numbers. No formation energy or thermal conductivity was compared.", "properties": {"density": {"bar": "met", "least_change_taken_as_resolved": "12%"}, "Young's modulus": {"bar": "missed, with an error in a change of 21% (23% among films), against a bar of 11% and 64% for predicting no change", "least_change_taken_as_resolved": "26%"}, "refractive index": {"bar": "missed, with an error in a change of 4.1% among films, against a bar of 3.5% and 19% for predicting no change", "least_change_taken_as_resolved": "7%"}, "dielectric constant κ": {"bar": "missed, with an error in a change of 37% (45% among films), against a bar of 15% and 90% for predicting no change", "least_change_taken_as_resolved": "57%"}, "Tauc gap": {"bar": "missed, with an error in a change of 23%, against a bar of 9% and 39% for predicting no change", "least_change_taken_as_resolved": "26%"}, "mean bond length": {"bar": "missed, with an error in a change of 2.7% among films, against a bar of 2% and 22% for predicting no change", "least_change_taken_as_resolved": "4%"}, "mean coordination number": {"bar": "missed, with an error in a change of 13% (15% among films), against a bar of 10% and 69% for predicting no change", "least_change_taken_as_resolved": "17%"}}}, "atoms_in_the_cell": {"Hf": 24, "Lu": 4, "O": 66, "Y": 8}, "density_g_per_cm3": 8.549, "youngs_modulus_gpa": 141.071, "mean_coordination": 6.389, "mean_bond_length_angstrom": 2.157, "formation_energy_ev_per_atom": -3.769, "static_dielectric_constant": 18.151, "refractive_index": 2.055, "tauc_gap_ev": 5.463, "bulk_modulus_gpa": 126.904, "shear_modulus_gpa": 53.65, "electronic_dielectric_constant": 4.104, "hse06_gap_between_levels_at_gamma_ev": 5.555, "failures": [], "structure_from_the_learned_potential": {"cubic_cell_side_angstrom": 10.979, "positions_angstrom": {"Hf": [[5.278, 6.958, 10.515], [5.491, 8.853, 2.102], [4.117, 9.819, 4.969], [3.514, 6.105, 2.68], [6.427, 7.515, 5.012], [7.128, 2.14, 8.32], [8.814, 8.805, 2.114], [8.979, 3.035, 3.104], [1.94, 1.488, 9.408], [9.981, 2.337, 6.649], [7.312, 0.089, 4.882], [6.636, 8.509, 7.939], [1.596, 3.574, 1.624], [1.531, 9.056, 2.47], [1.59, 10.261, 7.137], [0.126, 7.155, 7.524], [8.981, 5.181, 6.198], [4.187, 1.938, 6.293], [1.807, 4.047, 7.218], [9.613, 8.482, 5.005], [7.741, 5.488, 1.412], [5.848, 4.623, 6.885], [5.466, 3.006, 3.573], [0.075, 0.811, 1.608]], "Lu": [[3.598, 0.506, 1.433], [10.358, 3.739, 9.866], [0.063, 6.255, 2.449], [4.967, 10.832, 9.418]], "O": [[10.138, 9.993, 1.071], [8.115, 7.602, 3.801], [5.132, 2.013, 1.78], [0.763, 10.764, 3.302], [2.153, 7.419, 3.375], [9.2, 3.351, 5.091], [7.171, 3.713, 2.263], [9.312, 4.974, 2.739], [2.961, 10.738, 8.591], [3.827, 4.104, 6.73], [3.179, 4.575, 0.835], [6.121, 9.48, 4.002], [7.339, 1.597, 3.598], [1.789, 6.075, 7.111], [2.115, 1.738, 2.18], [2.51, 2.084, 7.581], [10.37, 6.577, 5.494], [5.956, 5.241, 0.301], [7.85, 8.795, 6.196], [10.479, 4.119, 7.587], [9.045, 6.578, 7.641], [5.602, 6.632, 6.934], [3.553, 9.83, 2.95], [1.187, 7.639, 0.87], [8.909, 10.14, 4.008], [8.183, 0.981, 6.519], [1.579, 8.368, 8.473], [5.768, 3.718, 8.689], [6.557, 1.707, 10.222], [7.824, 3.851, 7.335], [7.168, 10.259, 8.662], [5.033, 10.153, 0.566], [7.268, 9.972, 1.732], [10.732, 9.063, 6.639], [2.826, 0.31, 5.732], [0.07, 0.658, 6.425], [5.305, 0.486, 5.197], [4.886, 8.637, 9.04], [3.841, 6.16, 9.41], [3.624, 1.551, 10.461], [1.767, 4.927, 3.041], [9.294, 7.09, 1.134], [4.85, 7.42, 3.764], [8.64, 4.78, 10.759], [9.772, 8.758, 9.22], [5.249, 8.884, 6.366], [2.611, 8.854, 6.028], [4.094, 7.433, 1.158], [0.834, 3.121, 5.757], [0.053, 6.155, 9.326], [10.639, 8.288, 3.214], [4.833, 4.811, 3.35], [7.213, 5.609, 5.384], [5.424, 1.206, 7.751], [3.651, 2.404, 4.329], [0.479, 0.042, 8.945], [1.604, 3.735, 9.262], [1.747, 10.45, 0.797], [0.609, 2.091, 0.016], [9.157, 1.664, 1.497], [9.266, 1.913, 8.66], [5.882, 3.052, 5.597], [0.353, 4.805, 0.669], [10.973, 2.574, 2.91], [6.96, 7.199, 9.41], [6.755, 7.449, 1.35]], "Y": [[9.019, 6.823, 9.872], [1.539, 1.605, 4.379], [7.116, 1.06, 1.247], [1.908, 5.94, 10.41], [4.969, 3.405, 10.729], [0.608, 9.217, 10.318], [3.542, 7.495, 7.515], [9.389, 10.551, 8.043]]}}, "structure_relaxed_by_dft": {"cubic_cell_side_angstrom": 10.945, "positions_angstrom": {"Hf": [[5.24, 7.014, 10.49], [5.449, 8.818, 2.13], [4.108, 9.795, 4.956], [3.512, 6.051, 2.698], [6.406, 7.498, 5.02], [7.119, 2.131, 8.278], [8.746, 8.76, 2.099], [8.95, 3.011, 3.082], [1.937, 1.509, 9.371], [9.963, 2.343, 6.619], [7.287, 0.07, 4.888], [6.639, 8.492, 7.925], [1.601, 3.533, 1.612], [1.509, 8.996, 2.456], [1.587, 10.245, 7.111], [0.091, 7.16, 7.512], [8.944, 5.169, 6.154], [4.173, 1.956, 6.272], [1.789, 4.065, 7.183], [9.595, 8.485, 4.972], [7.682, 5.462, 1.417], [5.833, 4.622, 6.879], [5.473, 2.953, 3.576], [0.074, 0.783, 1.605]], "Lu": [[3.589, 0.473, 1.407], [10.303, 3.708, 9.83], [0.059, 6.197, 2.459], [4.967, 10.826, 9.384]], "O": [[10.08, 9.939, 1.044], [8.092, 7.586, 3.816], [5.12, 1.957, 1.789], [0.751, 10.706, 3.298], [2.119, 7.367, 3.374], [9.161, 3.33, 5.069], [7.145, 3.631, 2.177], [9.241, 4.962, 2.776], [2.947, 10.727, 8.571], [3.817, 4.141, 6.703], [3.183, 4.549, 0.84], [6.098, 9.44, 4.012], [7.346, 1.593, 3.6], [1.767, 6.084, 7.093], [2.11, 1.7, 2.187], [2.493, 2.102, 7.537], [10.33, 6.58, 5.486], [5.936, 5.28, 0.268], [7.843, 8.85, 6.175], [10.446, 4.129, 7.545], [8.965, 6.565, 7.609], [5.662, 6.648, 6.977], [3.539, 9.781, 2.943], [1.176, 7.597, 0.851], [8.876, 10.126, 3.961], [8.165, 0.991, 6.502], [1.587, 8.353, 8.436], [5.738, 3.694, 8.67], [6.527, 1.677, 10.176], [7.804, 3.856, 7.326], [7.173, 10.257, 8.649], [4.987, 10.031, 0.528], [7.203, 9.948, 1.75], [10.707, 9.065, 6.605], [2.838, 0.322, 5.731], [0.091, 0.668, 6.376], [5.291, 0.523, 5.125], [4.872, 8.625, 8.992], [3.831, 6.172, 9.386], [3.626, 1.56, 10.423], [1.783, 4.873, 3.043], [9.241, 7.033, 1.129], [4.804, 7.38, 3.811], [8.59, 4.733, 10.73], [9.789, 8.672, 9.115], [5.241, 8.878, 6.358], [2.601, 8.838, 5.995], [4.073, 7.385, 1.198], [0.829, 3.138, 5.718], [0.043, 6.103, 9.289], [10.585, 8.256, 3.178], [4.89, 4.777, 3.291], [7.168, 5.584, 5.353], [5.417, 1.202, 7.692], [3.636, 2.426, 4.317], [0.475, 0.052, 8.909], [1.589, 3.721, 9.228], [1.719, 10.408, 0.798], [0.626, 2.076, 0.028], [9.148, 1.662, 1.461], [9.251, 1.921, 8.635], [5.881, 3.054, 5.593], [0.341, 4.771, 0.683], [10.941, 2.548, 2.907], [6.963, 7.274, 9.47], [6.738, 7.427, 1.424]], "Y": [[8.995, 6.767, 9.854], [1.533, 1.591, 4.376], [7.116, 1.062, 1.234], [1.9, 5.897, 10.37], [5.0, 3.403, 10.732], [0.618, 9.185, 10.273], [3.532, 7.48, 7.487], [9.367, 10.519, 8.007]]}}, "run_times": ["melt and quench on the learned potential PET-MAD-S 1.6 (with VASP's single points, to correct its pressure), 6 runs (102 atoms): 6,672 to 14,063 s each on 4 vCPUs (AMD EPYC).", "r²SCAN+rVV10 relaxation in VASP, 6 runs (102 atoms): 569 to 4,562 s each on 16 vCPUs (AMD EPYC, Intel Xeon).", "r²SCAN response to a field in VASP, 4 runs (102 atoms): 1,352 to 2,580 s each on 16 vCPUs (AMD EPYC, Intel Xeon).", "r²SCAN+rVV10 force constants in VASP, 4 runs (102 atoms): 826 to 1,081 s each on 16 vCPUs (AMD EPYC, Intel Xeon).", "r²SCAN+rVV10 elastic constants in VASP, 6 runs (102 atoms): 1,476 to 2,511 s each on 16 vCPUs (AMD EPYC, Intel Xeon).", "HSE06 levels in VASP, 4 runs (102 atoms): 399 to 500 s each on 16 vCPUs (AMD EPYC).", "r²SCAN optical spectrum in VASP, 4 runs (102 atoms): 662 to 1,183 s each on 16 vCPUs (AMD EPYC, Intel Xeon)."]}